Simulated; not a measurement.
{"formula": "KCmTe4", "space_group": "P4/nbm", "property": "refractive index and optical absorption", "method": {"name": "r²SCAN+rVV10 by independent particles, moved to HSE06's gap, without excitons, local fields, phonons or spin–orbit coupling", "program": "dft", "known_error": "We have no test on magnets, and in our tests on 54 other crystals with direct gaps over 1.2 eV, it missed the refractive index measured below the gap by 3% on average."}, "notes": ["Spin–orbit coupling, which is left out, narrows the band gap by an estimated 0.09 eV, and may move the onsets by as much.", "The onsets share the error of HSE06's gap. We have no test on such magnets, and in our tests on four magnetic dioxides of actinides HSE06 missed the measured gap by 0.3 eV on average.", "The remaining notes are on the crystal's structure and ground state.", "Nearly all the compounds of Cm from which the hull is built are copies of like elements' compounds, so a missing competing phase is likelier than usual.", "Without spin–orbit coupling, a narrow gap in r²SCAN+rVV10 of a compound of Sb, Te, Hg or Tl can be too wide as well as too narrow.", "r²SCAN+rVV10 can choose the wrong magnetic order, or give one to a crystal that really has none."], "caution": "Some of these results are doubtful; see the notes after them.", "structure": {"origin_choice": 2, "cell": {"a": 6.876, "c": 8.656}, "sites": [["K", "2a", 0.25, 0.25, 0], ["Cm", "2b", 0.25, 0.25, 0.5], ["Te", "8m", 0.1062, 0.8938, 0.2837]], "relaxed_in": "r²SCAN+rVV10", "starting_structure": "a guess, made by putting other elements into another crystal's structure, with its cell estimated from like compounds, by learned potentials and a fit to DFT's volumes"}, "values": {"refractive_index_at_long_wavelengths": 3.13, "electronic_permittivity": 9.81, "refractive_index_at_589_nm": 3.84, "refractive_index_at_589_nm_by_polarisation": {"across c": 4.37, "along c": 2.55}, "birefringence_at_long_wavelengths": 0.959, "birefringence_at_589_nm": 1.877, "abbe_number": null, "onset_of_direct_absorption_at_1_per_μm_eV": 1.64, "onset_above_band_gap_eV": 0.84, "onset_of_direct_absorption_at_10_per_μm_eV": 1.83, "direct_absorption_at_589_nm_per_μm": 24, "efficiency_of_an_ideal_solar_cell_0.5_μm_thick_by_direct_absorption_percent": 13.2}, "ground_state": {"method": "r²SCAN+rVV10", "program": "dft", "energy_above_hull_meV_per_atom": 0, "magnetic_order": "antiferromagnetic"}, "notes_on_the_results": {"notes": ["Every transition is moved up by 0.26 eV, which makes the least direct gap 0.97 eV, as in HSE06. The band gap in HSE06 is 0.80 eV, and without phonons nothing is absorbed between the two.", "The transition across r²SCAN+rVV10's least direct gap is forbidden or nearly so: its Kane energy 2|p|²/m is under 0.01 eV. The first transition at that point whose mean Kane energy is 1 eV or more lies 1.41 eV higher.", "Direct absorption that is under 1 per μm, but can still matter in a thick piece, begins at the least direct gap of 0.97 eV.", "Some polarisation reaches 1 per μm at 1.57 eV, and at 1.73 eV all of them do, a spread of 0.16 eV. By axis, it is first reached at 1.62 eV across c and 1.73 eV along c.", "Up to 8 eV, the mean ε₂, smoothed by 0.1 eV, has peaks of 13 at 3.0 eV and 8.3 at 5.6 eV.", "Light of 589 nm lies above the direct gap, so the index there is the real part of a complex one, which we haven't tested and which can change fast with the wavelength. The mean index doesn't rise from 656 nm to 486, where it is 3.96 and 3.77, so it has no Abbe number.", "Sunlight (AM1.5G) offers 54.7 mA/cm² above the band gap of 0.80 eV, of which a film 500 nm thick on a mirror, with no reflection at its front, absorbs 28.8 by direct transitions. With only the radiative loss of a perfect absorber with that gap, a film's efficiency would be 13.2%.", "In a magnet one shift for all transitions is crude, and those within an ion's own shell, which colour many such crystals, are missing. Local fields, which are strong in a molecule or a molecular ion, would lower the index most along its bonds, and can halve the birefringence. If p, d or f levels of Cm and Te form a band edge, spin–orbit coupling mixes them, which can brighten a weak or forbidden transition, though not one that parity forbids, and can shrink the spread between polarisations. r²SCAN+rVV10 misplaces the f levels of Cm, so the transitions from or to them are unreliable.", "The order of its spins splits polarisations that the given structure makes alike, so the spread of the onsets is unsure, and the birefringence may owe something to that order.", "The remaining notes are on the crystal's structure and ground state.", "The ground state's band edges weren't searched for again with spin–orbit coupling, so its gap with that may be too wide."]}, "run_times": {"this_property": ["HSE06 single point with band energies, 2 runs (24 atoms, 16 k-points, bands at 5 k-points, spin-polarised): 10 to 11 min each on 32 vCPUs (Intel Xeon).", "PBEsol+U single point, 2 runs (24 atoms, 9 k-points, spin-polarised): 33 to 41 s each on 4 vCPUs (Intel Xeon).", "PBEsol+U search for the lowest filling of the orbitals (24 atoms, 9 k-points, spin-polarised, light settings): 21 s on 4 vCPUs (Intel Xeon).", "r²SCAN+rVV10 single point with independent-particle optics, 2 runs (24 atoms, 4×4×4 k-mesh, spin-polarised): 83 s (1 k-point for the optics, 88 empty bands) and 70 min (188 empty bands, k·p interpolation between the k-points) on 16 vCPUs (Intel Xeon).", "Together these used 31 vCPU-hours."]}}